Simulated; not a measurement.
{"formula": "SrZnPF", "space_group": "P4/nmm", "property": "point defect", "of": {"defect": "Zn vacancy"}, "method": {"name": "DD-RSH-CAM supercell at one k-point, with the atoms held where r²SCAN left them after a search in PBEsol, and corrected for its size", "program": "VASP 6.6.1, with our DFT code for the band gap and the permittivities, and pydefect 0.10.1 for the correction"}, "notes": ["Charges from +2 to −2 were calculated, in a supercell of 64 atoms whose images lie 11.4 Å apart. There, at one mean-value k-point, away from Γ, VASP relaxed 20 defect structures with PBEsol, and then, with r²SCAN, the best at each charge that the defect held. A relaxation stops, often at its first step in the second functional, once it is predicted to gain under 4 meV more in the first or 8 meV in the second, and that gain is counted. One that runs out of steps may have up to 50 meV left. The size correction (after Kumagai and Oba) uses a static permittivity of 12.1 to 16.5 by axis.", "VASP then ran DD-RSH-CAM on four of the defect's structures and on the perfect cell, with the atoms held. Those are the states that were stable in r²SCAN or might become so, and the hybrid hasn't tested any other charge. The valence-band top is the perfect cell's highest level, moved by r²SCAN's step from its k-point to the true top, and the gap of 2.2 eV is DD-RSH-CAM's by our DFT code. DD-RSH-CAM's share of exact exchange falls from 100% at short range to 16% at long range, which is the inverse of the crystal's electronic permittivity, and is half way between at 0.4 Å.", "At a charge of 0 or above, the vacancy's holes can bond the anions around it in many ways. So further starting structures brought those anions together, or moved one towards the empty site. The most promising new structures, if any, were also relaxed in r²SCAN, and count where it finds them clearly lower. A still lower one isn't ruled out.", "In our tests on seven alkali halides, DD-RSH-CAM's gap was within 0.45 eV of the measured one in five, and 0.8 and 1.3 eV too wide in the two fluorides. So this gap may be too wide, and levels may lie nearer one edge or both than is given.", "The remaining notes are on the crystal's structure and ground state.", "The gap in r²SCAN is typically 20 to 30% too narrow, by our tests."], "caution": "Some of these results are doubtful; see the notes after them.", "values": {"host_band_gap_eV": 2.25, "stable_charges": [2, 0, -2], "transition_levels": [{"charges": "+2/0", "above_valence_band_eV": 0.34, "below_conduction_band_eV": 1.91}, {"charges": "0/-2", "above_valence_band_eV": 0.53, "below_conduction_band_eV": 1.72}]}, "structure": {"origin_choice": 2, "cell": {"a": 4.013, "c": 9.014}, "sites": [["Sr", "2c", 0.25, 0.25, 0.3412], ["Zn", "2a", 0.75, 0.25, 0], ["P", "2c", 0.25, 0.25, 0.8392], ["F", "2b", 0.75, 0.25, 0.5]], "relaxed_in": "r²SCAN", "starting_structure": "a measured one from the Crystallography Open Database"}, "ground_state": {"method": "r²SCAN", "program": "our DFT code", "energy_above_hull_meV_per_atom": 0, "magnetic_order": "none"}, "notes_on_the_results": {"notes": ["As the Fermi level rises through the gap, the defect's charge goes from +2 to 0, then −2. (+2/0) lies 0.34 eV above the valence-band top and 1.91 eV below the conduction-band bottom. It takes more than one electron at once (negative U), and there the charge +1 lies 0.99 eV higher. (0/−2) lies 0.53 eV above the valence-band top and 1.72 eV below the conduction-band bottom. It takes more than one electron at once (negative U), and there the charge −1 lies 0.33 eV higher by a hydrogen-like estimate.", "Counting from the valence-band top, the study from r²SCAN's energies, in HSE06's gap of 1.7 eV, has (+2/0) at 0.01 eV; (0/−2) at 0.26 eV. That puts (+2/0) 1.70 eV and (0/−2) 1.45 eV below HSE06's conduction-band bottom.", "At a charge of −2, its 4 nearest P (at first 2.48 Å away) move about 0.1 Å outwards, and its 4 nearest Zn (at first 2.84 Å away) move about 0.2 Å inwards. At a charge of 0, its 4 nearest P (at first 2.48 Å away) move by up to 0.2 Å outwards and 0.8 Å inwards, and its 4 nearest Zn (at first 2.84 Å away) move by up to 0.5 Å outwards and 0.3 Å inwards, and two P have formed a bond of 2.33 Å. At a charge of +2, one P atom nearby moves 2.0 Å, into the empty site, and then has 2 P at 2.27 Å and 2 Zn at 2.69 to 2.72 Å.", "At a charge of +2 it has in effect become P on Zn's site beside a vacancy of P. No barrier to that change was calculated, so a plain vacancy may persist, with other levels. Only the nearest neighbours are listed, so longer bonds may be left out."], "on_the_method": {"known_error": "This sort of defect wasn't checked systematically, but donors' levels deeper than 0.1 eV were 0.4 eV from measured ones on average, and anion vacancies' 0.2 eV."}}, "run_times": {"this_property": ["Our DFT code, r²SCAN DFPT permittivity and Born charges with their ground state (8 atoms, 144 k-points, 1,152-point k-mesh for the density and further k-points of its own for the field's response): 35 s on 16 vCPUs (AMD EPYC).", "Our DFT code, RPA@r²SCAN dielectric matrix at one q-point with its ground state (8 atoms, 4 k-points, 1,303 empty bands, 150 eV screening cutoff): 14 s on 16 vCPUs (AMD EPYC).", "Our DFT code, DD-RSH-CAM single point (8 atoms, 147 k-points): 23 s on 16 vCPUs (AMD EPYC).", "Our DFT code, r²SCAN single point (8 atoms, 64 k-points): 5 s on 4 vCPUs (AMD EPYC).", "Our DFT code, HSE06 single point (8 atoms, 147 k-points): 21 s on 16 vCPUs (AMD EPYC).", "Our DFT code, r²SCAN single point with band energies (8 atoms, 128 k-points, bands at 4 k-points): 7 s on 4 vCPUs (AMD EPYC).", "Our DFT code, r²SCAN DFPT Γ-point phonons, permittivity and Born charges with their ground state (8 atoms, 144 k-points, 1,152-point k-mesh for the density and further k-points of its own for the field's response): 47 s on 16 vCPUs (AMD EPYC).", "pydefect, finite-size charge corrections, 21 runs: 2 to 4 s each on 4 vCPUs, summing to 56 s.", "Its runs, timed or not, include those on the perfect crystal, and the semilocal search for the defect's structures."]}}